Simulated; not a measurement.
{"formula": "TlCuZrS3", "space_group": "Cmcm", "property": "phonon spectrum", "method": {"name": "harmonic phonons by finite displacements in r²SCAN", "program": "The DFT code for the forces and phonopy 4.13 for the interpolation, with our own scripts for the force constants and sums", "known_error": "In our tests of r²SCAN on insulators without moments, the highest optical frequency at Γ, without any longitudinal shift, was typically 1.3% from the measured one (91 crystals) and the entropy at 298 K 1.2% (62), with nine in ten within about 6 and 4%, but one soft polar mode was 30% too low."}, "notes": ["The force constants are from frozen waves at 12 distinct wavevectors, on a superlattice that is at least 14 Å across.", "The LO–TO splitting is from Born charges and ε∞ found by perturbation theory with r²SCAN.", "The sums over the modes are given whether or not the crystal survives to each temperature, and leave out anharmonicity and thermal expansion.", "An instability between the calculated wavevectors could be missed, as could a weak one to a uniform strain.", "The Debye temperature is that of a Debye spectrum with the same mean frequency, and can lie far from the usual one, which rests on the sound waves.", "The dispersion's lines are in the reciprocal axes of the conventional cell, and run from Γ up to the wave that doubles the primitive cell. A point with * is interpolated, which is least sure for the lowest branches, and can make a real mode imaginary. At ζ = 0 the longitudinal modes have their shift for that direction.", "Wavevectors q are in the reciprocal axes of the conventional cell. After ≡ comes the shortest equivalent one.", "The vibrations are calculated without spin–orbit coupling, which can shift them with such heavy atoms.", "The remaining notes are on the crystal's structure and ground state.", "r²SCAN puts Cu's and Ag's filled d levels too high, so such a compound's gap is typically 0.6 to 1.1 eV too narrow, and can close."], "values": {"has_imaginary_modes": false, "highest_frequency_cm-1": 341, "optical_frequencies_at_gamma_cm-1": [30, 33, 40, 41, 42, 60, 70, 78, 80, 83, 85, 96, 114, 119, 146, 148, 178, 208, 220, 226, 239, 248, 253, 253, 261, 270, 271, 277, 293, 298, 309, 318, 341], "frequencies_at_zone_boundary_cm-1": {"q = (1/2, 1/2, 0)": [21, 22, 36, 37, 53, 58, 71, 80, 85, 88, 89, 98, 100, 110, 110, 171, 179, 184, 216, 226, 230, 231, 239, 242, 245, 255, 255, 262, 267, 283, 290, 296, 298, 299, 305, 337], "q = (1/2, 1/2, 1/2)": [22, 22, 37, 37, 55, 55, 83, 83, 88, 88, 104, 104, 106, 106, 134, 134, 182, 182, 217, 217, 231, 231, 247, 247, 252, 252, 261, 261, 269, 269, 296, 296, 301, 301, 320, 320], "q = (1, 0, 0) ≡ (0, 1, 0)": [22, 27, 29, 30, 34, 39, 39, 64, 64, 72, 78, 82, 82, 85, 98, 112, 118, 149, 149, 180, 209, 222, 224, 238, 246, 251, 252, 257, 264, 278, 282, 293, 309, 317, 328, 340], "q = (0, 0, 1/2)": [24, 24, 27, 27, 37, 37, 56, 56, 64, 64, 80, 80, 98, 98, 109, 109, 147, 147, 147, 147, 223, 223, 250, 250, 253, 253, 259, 259, 274, 274, 292, 292, 308, 308, 339, 339], "q = (1, 0, 1/2) ≡ (0, 1, 1/2)": [28, 28, 30, 30, 42, 42, 59, 59, 63, 63, 80, 80, 98, 98, 109, 109, 147, 147, 149, 149, 223, 223, 241, 241, 252, 252, 255, 255, 270, 270, 295, 295, 313, 313, 334, 334]}, "dispersion_cm-1": {"(ζ, 0, 0)": {"ζ = 0": [0, 0, 0, 30, 33, 41, 41, 42, 60, 70, 80, 82, 83, 85, 96, 114, 119, 148, 178, 208, 220, 225, 239, 248, 251, 253, 261, 270, 271, 277, 289, 293, 298, 309, 318, 341], "ζ = 1/2": [21, 22, 36, 37, 54, 56, 71, 80, 85, 88, 89, 98, 100, 110, 110, 171, 179, 184, 215, 226, 231, 233, 239, 241, 242, 255, 258, 261, 267, 283, 290, 296, 298, 300, 305, 337], "ζ = 1": [22, 27, 29, 30, 34, 39, 39, 64, 64, 72, 78, 82, 82, 85, 98, 112, 118, 149, 149, 180, 209, 222, 224, 238, 246, 251, 252, 257, 264, 278, 282, 293, 309, 317, 328, 340]}, "(0, ζ, 0)": {"ζ = 0": [0, 0, 0, 30, 33, 40, 41, 42, 70, 78, 80, 83, 85, 91, 96, 114, 119, 146, 148, 178, 208, 220, 225, 239, 248, 253, 253, 261, 271, 275, 282, 293, 309, 318, 328, 341], "ζ = 1/2": [15, 21, 30, 32, 35, 37, 40, 41, 71, 78, 79, 82, 82, 87, 97, 113, 118, 148, 148, 179, 209, 221, 225, 239, 247, 252, 253, 263, 263, 278, 282, 293, 309, 318, 328, 340], "ζ = 1": [22, 27, 29, 30, 34, 39, 39, 64, 64, 72, 78, 82, 82, 85, 98, 112, 118, 149, 149, 180, 209, 222, 224, 238, 246, 251, 252, 257, 264, 278, 282, 293, 309, 317, 328, 340]}, "(0, 0, ζ)": {"ζ = 0": [0, 0, 0, 30, 33, 40, 41, 42, 60, 70, 78, 83, 85, 90, 114, 119, 134, 146, 148, 178, 220, 225, 239, 248, 253, 253, 261, 270, 271, 277, 289, 293, 298, 318, 331, 341], "ζ = 1/4*": [12, 19, 25, 29, 39, 40, 44, 60, 61, 67, 74, 78, 82, 100, 112, 116, 136, 147, 148, 167, 221, 225, 243, 249, 253, 253, 260, 266, 272, 275, 290, 293, 302, 315, 334, 341], "ζ = 1/2": [24, 24, 27, 27, 37, 37, 56, 56, 64, 64, 80, 80, 98, 98, 109, 109, 147, 147, 147, 147, 223, 223, 250, 250, 253, 253, 259, 259, 274, 274, 292, 292, 308, 308, 339, 339]}}, "density_of_states": {"bin_width_cm-1": 20, "percent_of_modes": [0, 13, 5, 5, 10, 10, 2, 3, 3, 1, 4, 7, 12, 9, 7, 6, 3, 0]}, "mean_frequency_cm-1": 173, "mean_frequency_by_element_cm-1": {"Tl": 38, "Cu": 128, "Zr": 146, "S": 242}, "debye_temperature_of_the_mean_frequency_K": 331, "widest_gap_cm-1": 0, "zero_point_energy_meV_per_atom": 32.1, "vibrational_free_energy_meV_per_atom": {"50 K": 31, "100 K": 25, "200 K": 3, "298 K": -30, "600 K": -174, "1000 K": -423}, "vibrational_entropy_J_per_K_mol_atoms": {"50 K": 6.7, "100 K": 14.8, "200 K": 27.7, "298 K": 36.6, "600 K": 53.4, "1000 K": 65.9}, "isochoric_heat_capacity_J_per_K_mol_atoms": {"50 K": 8.5, "100 K": 15.2, "200 K": 21.3, "298 K": 23.2, "600 K": 24.5, "1000 K": 24.8}, "isochoric_specific_heat_at_298_K_J_per_g_K": 0.305, "mean_on_site_force_constant_N_per_m": {"Tl": 21, "Cu": 79, "Zr": 142, "S": 119}, "rms_displacement_along_one_axis_at_298_K_Å": {"Tl": 0.185, "Cu": 0.117, "Zr": 0.095, "S": 0.096}, "rms_displacement_along_one_axis_at_0_K_Å": {"Tl": 0.05, "Cu": 0.051, "Zr": 0.041, "S": 0.051}, "rms_displacement_by_axis_at_298_K_Å": {"Tl": {"a": 0.146, "b": 0.159, "c": 0.237}, "Cu": {"a": 0.121, "b": 0.129, "c": 0.099}, "Zr": {"a": 0.084, "b": 0.109, "c": 0.092}, "S": {"a": 0.092, "b": 0.103, "c": 0.092}}}, "structure": {"cell": {"a": 3.732, "b": 14.228, "c": 9.809}, "sites": [["Tl", "4c", 0, 0.2567, 0.25], ["Cu", "4c", 0, 0.5375, 0.25], ["Zr", "4a", 0, 0, 0], ["S", "4c", 0, 0.9394, 0.25], ["S", "8f", 0, 0.3787, 0.5519]], "relaxed_in": "r²SCAN", "starting_structure": "a calculated one from the Materials Project"}, "ground_state": {"method": "r²SCAN", "program": "dft", "energy_above_hull_meV_per_atom": 0, "magnetic_order": "none"}, "notes_on_the_results": {"notes": ["The optical frequencies at Γ are without the shift of the longitudinal modes, which takes none above the highest.", "The zone's boundary is listed only where a wave doubles the cell. The softest mode there has 100% of its kinetic energy on Tl, and moves the atoms mostly along c. Tl moves furthest.", "The spectrum has no gap wider than 6 cm⁻¹."]}, "run_times": {"this_property": ["r²SCAN single point, 114 runs: from 16 s (12 atoms, 384 k-points) to 7.6 min (48 atoms, 96 k-points) on 16 vCPUs, summing to 4.8 h.", "r²SCAN DFPT permittivity and Born charges with their ground state (12 atoms, 120 k-points, 810-point k-mesh for the density and further k-points of its own for the field's response): 2.0 min on 16 vCPUs (AMD EPYC).", "phonopy, phonon spectrum and thermal properties from given force constants (12 atoms): 7 s on 4 vCPUs (Intel Xeon).", "phonopy, phonon density of states from given force constants (12 atoms): 5 s on 4 vCPUs (Intel Xeon).", "phonopy, phonon dispersion from given force constants (12 atoms): 2 s on 4 vCPUs (Intel Xeon).", "Together these used 77 vCPU-hours."]}}